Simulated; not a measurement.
{"formula": "CuZn2AlS4", "space_group": "I-42m", "property": "point defect", "of": {"defect": "Si on Al's site"}, "method": {"name": "HSE06 supercell at one k-point, with the atoms held where r²SCAN left them after a search in PBEsol, and corrected for its size", "program": "VASP 6.6.1, with our DFT code for the band gap and the permittivities, and pydefect 0.10.1 for the correction", "known_error": "Twenty donors' levels were 0.13 eV from measured ones on average, but the eight deeper than 0.1 eV were 0.3 off and the worst 1.2."}, "notes": ["Charges from +1 to −1 were calculated, in a supercell of 48 atoms whose images lie 10.0 Å apart. There, at one mean-value k-point, away from Γ, VASP relaxed nine defect structures with PBEsol, and then, with r²SCAN, the best at each charge that the defect held. A relaxation stops, often at its first step in the second functional, once it is predicted to gain under 4 meV more in the first or 8 meV in the second, and that gain is counted. One that runs out of steps may have up to 50 meV left. The size correction (after Kumagai and Oba) uses a static permittivity of 8.3.", "Only the nearest neighbours are listed, so longer bonds may be left out.", "The remaining notes are on the crystal's structure and ground state.", "r²SCAN puts Cu's and Ag's filled d levels too high, so such a compound's gap is typically 0.6 to 1.1 eV too narrow, and can close."], "caution": "Some of these results are doubtful; see the notes after them.", "structure": {"cell": {"a": 5.343, "c": 10.63}, "sites": [["Cu", "2a", 0, 0, 0], ["Zn", "4d", 0, 0.5, 0.25], ["Al", "2b", 0, 0, 0.5], ["S", "8i", 0.2463, 0.2463, 0.3786]], "relaxed_in": "r²SCAN", "starting_structure": "a calculated one, made by putting other elements into a structure from the Materials Project or the Crystallography Open Database and relaxing it with the learned potential PET-OMat"}, "values": {"host_band_gap_eV": 3.08, "stable_charges": null, "transition_levels": [{"charges": "+1/-1", "above_valence_band_eV": null, "below_conduction_band_eV": null}]}, "ground_state": {"method": "r²SCAN", "program": "our DFT code", "energy_above_hull_meV_per_atom": 1, "magnetic_order": "none"}, "notes_on_the_results": {"notes": ["VASP then ran HSE06 on four of the defect's structures and on the perfect cell, with the atoms held. Those are the states that were stable in r²SCAN or might become so, and the hybrid hasn't tested any other charge. The valence-band top is the perfect cell's highest level, moved by r²SCAN's step from its k-point to the true top, and the gap of 3.1 eV is HSE06's by our DFT code.", "As the Fermi level rises through the gap, the defect's charge seems to go from +1 to −1. (+1/−1) isn't settled: at a charge of 0, the study in r²SCAN, with self-interaction taken out, traps its electron, and the hybrid binds it less than that study does, and by under 0.6 eV if at all, on a structure from that study. Whatever that state's energy, the charges +1 and −1 cross 2.74 eV above the valence-band top and 0.34 eV below the conduction-band bottom, so the donor level is at least that deep. The charge of −1 may not be stable at all, since the state at a charge of 0 may lie lower.", "Counting from the valence-band top, the study from r²SCAN's energies, in the same gap, has (+1/0) at 2.51 eV; (0/−1) unsettled at 2.82 eV. That study's energy at a charge of 0 isn't plain r²SCAN's, whose self-interaction tends to spread a carrier. The trapped electron's energy is taken from its orbital, as calculated in the same structure without that carrier. Not all of that study's levels are settled.", "At a charge of +1, it has 4 S at 2.16 Å, where Al had 4 S at 2.26 Å. At a charge of −1, it has 3 S at 2.27 to 2.30 Å and 1 Cu at 2.68 Å, where Al had 4 S at 2.26 Å (of which 1 S is now 3.56 Å away), and lies 1.4 Å off the site.", "With self-interaction taken out, the study in r²SCAN traps an electron 0.57 eV from the conduction-band bottom, at a charge of 0. Methods can differ by half an eV or more on such a carrier, even on one structure.", "These further numbers aren't settled. A state at a charge of 0 isn't counted, since a carrier is bound less than in r²SCAN with its self-interaction taken out. If it is counted, then by HSE06's own states, at +1, 0 and −1, the metastable (+1/0) lies 0.16 eV below the conduction-band bottom.", "HSE06 often makes so wide a gap too narrow, by a few tenths of an eV or, in the widest, by over 2 eV, so levels may lie further from one edge or both than is given, and one just inside the true gap may be missed."]}, "run_times": {"this_property": ["Our DFT code, r²SCAN single point (8 atoms, 75 k-points): 4 s on 4 vCPUs (AMD EPYC).", "Our DFT code, HSE06 single point (8 atoms, 75 k-points): 24 s on 16 vCPUs (AMD EPYC).", "Our DFT code, r²SCAN single point with band energies (8 atoms, 147 k-points, bands at 4 k-points): 7 s on 4 vCPUs (AMD EPYC).", "Our DFT code, r²SCAN DFPT Γ-point phonons, permittivity and Born charges with their ground state (8 atoms, 5×5×5 k-mesh, further k-points of its own for the field's response): 45 s on 4 vCPUs (AMD EPYC 9R45).", "pydefect, finite-size charge corrections, 15 runs: 2 to 3 s each on 4 vCPUs (AMD EPYC), summing to 40 s.", "Its runs, timed or not, include those on the perfect crystal, and the semilocal search for the defect's structures."]}}